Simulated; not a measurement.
{"formula": "Ga7AlO12", "space_group": "P-1", "property": "surface energy and band edges", "of": {"face": "(0 1 0)", "termination": "O, with Ga at 0.15 Å, O at 0.29 Å and Ga at 0.48 Å beneath it as cut"}, "method": {"name": "r²SCAN on a slab, with HSE06 for the band edges that are marked so", "program": "dft", "known_error": "In our tests on ten faces, ionisation energies were on average 0.4 eV off in HSE06 and 0.8 in r²SCAN, and up to 1.1 and 1.7 too low (MgO), and seven faces' affinities 0.3 and 0.4 eV off on average, and up to 0.9 and 1.2; the surface energy is untested."}, "notes": ["The cut parts groups that share a corner in the crystal, and leaves the bridging O on only one of them. Such a face may bond again in a way that wasn't found, and lie much lower.", "The band edges are the crystal's own, and leave out the face's states in the gap.", "The cut breaks 13.2 Ga–O (1.83 to 2.08 Å) and 3.3 Al–O (1.89 Å) bonds per nm², for the two new faces together.", "The slab is bare and stoichiometric. A learned potential (PET-OMat) chose its cut and starting positions, from which r²SCAN relaxed it, with its middle held. A reconstruction may have been missed.", "The remaining notes are on the crystal's structure and ground state.", "The gap in r²SCAN is typically 20 to 30% too narrow, by our tests."], "structure": {"cell": {"a": 7.48, "b": 7.593, "c": 8.363, "alpha": 72.73, "beta": 75.3, "gamma": 67.4}, "sites": [["Ga", "2i", 0.0273, 0.291, 0.2881], ["Ga", "2i", 0.0935, 0.0899, 0.7048], ["Ga", "2i", 0.1635, 0.6586, 0.0444], ["Ga", "2i", 0.2259, 0.4576, 0.4614], ["Ga", "2i", 0.2768, 0.0415, 0.0368], ["Ga", "2i", 0.3427, 0.8434, 0.4545], ["Ga", "2i", 0.4102, 0.4113, 0.7969], ["Al", "2i", 0.4709, 0.21, 0.2102], ["O", "2i", 0.0376, 0.3103, 0.5267], ["O", "2i", 0.0516, 0.276, 0.0557], ["O", "2i", 0.1235, 0.8831, 0.618], ["O", "2i", 0.1249, 0.8677, 0.1315], ["O", "2i", 0.197, 0.4721, 0.6954], ["O", "2i", 0.2207, 0.4358, 0.2195], ["O", "2i", 0.2924, 0.0622, 0.2753], ["O", "2i", 0.3099, 0.0189, 0.8047], ["O", "2i", 0.3752, 0.6338, 0.3697], ["O", "2i", 0.3802, 0.6229, 0.878], ["O", "2i", 0.4496, 0.2231, 0.4359], ["O", "2i", 0.4619, 0.1936, 0.9779]], "relaxed_in": "r²SCAN", "starting_structure": "an ordered model of a disordered alloy, made by putting other elements into a structure from the Materials Project or the Crystallography Open Database and relaxing it with the learned potential PET-OMat", "slab": {"atoms": 120, "thickness_A": 20.5, "surface_cell": {"a": 7.48, "b": 8.36, "gamma": 104.7}}}, "values": {"surface_energy_J_per_m2": 1.63, "ionisation_energy_eV": 7.85, "electron_affinity_eV": 4.62, "ionisation_energy_hse06_eV": 8.66, "electron_affinity_hse06_eV": 4.28, "gap_at_face_eV": 2.69, "filled_surface_states_above_valence_top_eV": 0.54, "tensile_surface_stress_averaged_over_directions_N_per_m": -0.7, "outer_atoms_move_out_from_slab_middle_A": {"O": 0.05}}, "ground_state": {"method": "r²SCAN", "program": "dft", "energy_above_hull_meV_per_atom": 2, "magnetic_order": "none"}, "notes_on_the_results": {"notes": ["Another cut of this face gives 1.66 J/m²."]}, "run_times": {"this_property": ["The learned potential PET-OMat, first guess at the structure, which DFT may not use (40 atoms): 9 s on 4 vCPUs (AMD EPYC).", "The learned potential PET-OMat, screening and relaxations of candidate slabs, 4 runs: from 95 s (at most 128 atoms, 1 face) to 7.7 min (at most 200 atoms, 3 faces) on 16 vCPUs (Intel Xeon), summing to 18 min.", "r²SCAN relaxation in a fixed cell, 10 runs (cell with vacuum): from 24 s (80 atoms, 6 k-points, 5 steps) to 46 s (120 atoms, 4 k-points, 5 steps) on 16 vCPUs (AMD EPYC), summing to 5.8 min.", "r²SCAN single point, 18 runs: from 8 s (40 atoms, 36 k-points) to 43 s (120 atoms, 9 k-points, cell with vacuum) on 16 vCPUs (AMD EPYC), summing to 6.7 min.", "r²SCAN single point with band energies, 7 runs: from 7 s (40 atoms, 18 k-points, bands at 1 k-point) to 99 s (120 atoms, 9 k-points, bands at 20 k-points, cell with vacuum) on 16 vCPUs (AMD EPYC), summing to 7.8 min.", "HSE06 single point with band energies (40 atoms, 18 k-points, bands at 1 k-point): 43 s on 16 vCPUs (AMD EPYC).", "HSE06 single point, 5 runs (80 atoms, 4 k-points, cell with vacuum): 61 to 92 min each on 16 vCPUs (AMD EPYC), summing to 6.4 h.", "Together these used 112 vCPU-hours.", "These runs were for 5 cuts of its faces together."]}}